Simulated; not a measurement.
{"formula": "NaBa3NpO6", "space_group": "R-3c", "property": "relaxed structure and formation energy", "method": {"name": "r²SCAN", "program": "dft", "known_error": "On compounds of Pa to Cm in our tests, with or without rVV10, it missed over 50 measured formation enthalpies by 0.07 to 0.08 eV per atom and 147 volumes by 2.2% on average."}, "notes": ["A learned potential took the relaxation's first steps, and DFT finished it. No distortion of lower symmetry was looked for, except any that an order of spins or orbitals brings, so the crystal may be unstable against one.", "The values with spin–orbit coupling rest on a further run, with no atom moved and the spins started along c. All the others leave it out. With Pa to Cm we haven't tested the coupling's effect on the formation energy against measurement, and it can differ much between functionals and between programs.", "The hull is built from a list of measured and predicted phases of these elements, in the same method. Most of those were relaxed by a learned potential and then loosely by DFT, which in a few left the potential's cell as it was.", "In our tests the cohesive energies of Th to Cm missed by up to 1 eV per atom.", "The formation energy is relative to bcc Na, bcc Ba, α-Np and O₂ molecules.", "Our list of phases has no other structure of this formula, so none was compared.", "A partly filled 5f shell has several states in r²SCAN, and a calculation can end in one that is up to 0.1 eV per atom above the lowest, with another gap and another ranking of the magnetic orders.", "The moments on neptunium are the spins alone, without the orbital moment, which opposes the spin and is usually as large or larger. The real moments on neptunium, and their order, may be quite different, or they may vanish.", "Neptunium has no stable isotope, so this crystal is radioactive.", "With spin–orbit coupling a gap in r²SCAN is usually too narrow, so it needn't be nearer the real one than the gap without.", "r²SCAN can choose the wrong magnetic order, or give one to a crystal that really has none."], "caution": "Some of these results are doubtful; see the notes after them.", "values": {"formation_energy_eV_per_atom": -2.981, "energy_above_hull_meV_per_atom": 0, "cohesive_energy_eV_per_atom": 5.58, "band_gap_eV": 1.07, "gap_is_direct": false, "least_direct_gap_eV": 1.1, "density_g_per_cm3": 6.5, "volume_Å3_per_atom": 17.82, "magnetic_order": "ferromagnetic", "kind_of_order_is_decided_in_this_method": false, "net_moment_μB_per_formula_unit": 2.0, "formation_energy_with_spin_orbit_eV_per_atom": -2.997, "band_gap_with_spin_orbit_eV": 0.95, "dimensions_of_bonding": 3, "is_polar": false, "nearest_neighbours_Å": {"Np–O": 2.15, "Na–O": 2.52, "Ba–O": 2.64}, "neighbours": {"Na": "6 O at 2.52 Å [distorted NaO₆ trigonal prism]", "Ba": "8 O (6 at 2.64 to 2.83 and 2 at 3.18 Å)", "Np": "6 O at 2.15 Å [NpO₆ octahedron]", "O": "1 Np at 2.15 Å, 1 Na at 2.52 Å and 4 Ba (3 at 2.64 to 2.83 and 1 at 3.18 Å)"}, "shortest_distances_of_other_pairs_Å": {"Na–Np": 3.04, "Ba–Np": 3.6, "Na–Ba": 3.67}, "lowest_mixture_of_other_formulas": [{"formula": "BaO", "space_group": "Fm-3m", "share_of_atoms": 0.303, "formation_energy_eV_per_atom": -2.759, "structure_is_from": "the Materials Project"}, {"formula": "Ba3NpO6", "space_group": "P2_1/c", "share_of_atoms": 0.303, "formation_energy_eV_per_atom": -3.199, "structure_is_from": "our own calculations"}, {"formula": "Na3NpO4", "space_group": "Fmmm", "share_of_atoms": 0.242, "formation_energy_eV_per_atom": -2.541}, {"formula": "BaNpO3", "space_group": "Pnma", "share_of_atoms": 0.151, "formation_energy_eV_per_atom": -3.433, "structure_is_by_analogy": true}], "energy_above_that_mixture_meV_per_atom": -39}, "structure": {"cell": {"a": 10.573, "c": 12.151}, "sites": [["Na", "6a", 0, 0, 0.25], ["Ba", "18e", 0.347, 0, 0.25], ["Np", "6b", 0, 0, 0], ["O", "36f", 0.0265, 0.1784, 0.3981]], "relaxed_in": "r²SCAN", "before_relaxation": {"source": "a guess, made by putting other elements into another crystal's structure, and relaxing or resizing it with learned potentials", "space_group": "R-3c", "cell": {"a": 10.549, "c": 12.192}, "sites": [["Na", "6a", 0, 0, 0.25], ["Ba", "18e", 0.3467, 0, 0.25], ["Np", "6b", 0, 0, 0], ["O", "36f", 0.0282, 0.1783, 0.3986]]}}, "notes_on_the_results": {"notes": ["Another state ties with parallel spins, which are shown by convention.", "Through its 6 O, Na shares faces with 2 Np, edges with 9 Ba, and corners with 6 Ba. Through its 8 O, Ba shares faces with 4 Ba and 2 Np, edges with 3 Na and 4 Ba, and corners with 2 Na, 4 Ba and 2 Np. Through its 6 O, Np shares faces with 2 Na and 6 Ba, and corners with 6 Ba.", "The relaxed crystal is itself among the listed phases, one built by analogy with a form of NaBa₃NbO₆.", "The magnetic order is undecided, since the lowest states are too close to rank with confidence.", "A distortion to a lower symmetry strains the crystal by up to 0.2% and shifts atoms by up to 0.02 Å, which is averaged out in the structure that is given.", "Both edges of the gap belong to the majority spin. The least direct gap within one spin lies at the zone-boundary point k = (0.5, 0.5, 0). r²SCAN puts the filled 5f levels of neptunium too high and the empty ones too low, so the real gap may be much wider than r²SCAN's, as it was by 1.5 to 2 eV in our tests of three dioxides. Here k is in the reciprocal axes of the conventional cell."]}, "run_times": {"relaxation_and_ground_state": ["The learned potential PET-OMat, first guess at the structure, which DFT may not use (22 atoms): 9 s on 4 vCPUs (AMD EPYC).", "r²SCAN single point, 5 runs (22 atoms): from 25 s (54 k-points, light settings) to 1.8 min (32 k-points, spin-polarised) on 4 vCPUs (Intel Xeon), summing to 6.6 min.", "r²SCAN single point, 30 runs (spin-polarised): from 16 s (22 atoms, 32 k-points, light settings) to 7.5 min (44 atoms, 16 k-points, light settings) on 16 vCPUs, summing to 52 min.", "r²SCAN relaxation, 5 runs (spin-polarised): from 65 s (22 atoms, 32 k-points, 6 steps) to 10 min (44 atoms, 16 k-points, 9 steps) on 16 vCPUs, summing to 19 min.", "r²SCAN single point with band energies, 3 runs (22 atoms, spin-polarised): from 38 s (16 k-points, bands at 13 k-points) to 2.3 min (108 k-points, bands at 45 k-points) on 16 vCPUs (Intel Xeon), summing to 4.3 min.", "r²SCAN+SOC single point with band energies, 2 runs (22 atoms, 16 k-points): 3.4 min (bands at 13 k-points) and 17 min (with a search for the band edges over many further k-points) on 16 vCPUs (Intel Xeon).", "Together these used 26 vCPU-hours."]}}